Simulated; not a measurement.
{"formula": "YMnIr", "space_group": "Imma", "property": "altermagnetism and spin splitting", "method": {"name": "r²SCAN", "program": "The DFT code and BoltzTraP2 26.3.1", "known_error": "Its classing of a given order agreed with a second analysis for all 137 antiferromagnets in our tests, and r²SCAN overstated the largest splitting by 40% in the one metal that we set against photoemission (Yang et al., arXiv:2405.12575)."}, "notes": ["The remaining notes are on the crystal's structure and ground state.", "r²SCAN can give a metal moments that are too large, or that the real one lacks, and can choose the wrong order.", "r²SCAN's large moments on Mn made several metals' volumes over 5% too large in our tests."], "values": {"is_altermagnet": true, "largest_spin_moment_within_a_sphere_μB": 3.53, "wave_type": "d", "mean_splitting_in_the_top_1_eV_of_filled_states_eV": 0.175, "mean_splitting_in_the_bottom_1_eV_of_empty_states_eV": 0.22, "largest_splitting_in_those_filled_states_eV": 1.002, "largest_spin_polarisation_of_a_current_percent": 24, "is_clearly_below_other_sorts_of_order": null, "best_other_order_less_best_altermagnet_meV_per_magnetic_atom": 42}, "structure": {"cell": {"a": 5.133, "b": 5.625, "c": 7.461}, "sites": [["Y", "4e", 0, 0.25, 0.6268], ["Mn", "4c", 0.25, 0.25, 0.25], ["Ir", "4a", 0, 0, 0]], "relaxed_in": "r²SCAN", "starting_structure": "a calculated one, made by putting other elements into a structure from the Materials Project or the Crystallography Open Database and relaxing it with the learned potential PET-OMat"}, "ground_state": {"method": "r²SCAN", "program": "dft", "energy_above_hull_meV_per_atom": 0, "magnetic_order": "antiferromagnetic"}, "notes_on_the_results": {"notes": ["In the calculated order, spins are opposed in all of the Mn–Mn pairs at 2.57 Å. The real crystal's pattern can be another.", "It is an altermagnet, of d-wave type. No translation or inversion takes one spin's atoms to the other's, but a twofold rotation does. So the two spins' bands are split, with a sign that changes across two surfaces through Γ. Of the orders that were searched, the best that isn't an altermagnet lies 42 meV per Mn higher. That compares the best order of each sort on the structure and k-points of the search's rougher runs, and so leaves out what each gains by relaxing. An order that alternates from cell to cell is no altermagnet. For each of the 4 distinct ways to double the cell, the one that is most like this order was also run, with no atom moved from this order's own relaxed structure. The lowest of those, which alternates across the (011) planes, lies 51 meV per Mn higher. The energy that is given for the best other order counts the lowest of the doubled cells too.", "The splittings leave out spin–orbit coupling, and are between each band and the same band of the other spin at its k-point. A mean splitting is over a mesh of 1,009 k-points that is skewed to keep off the planes where symmetry allows no splitting. The largest splitting found in the top 1 eV of the filled states is 1.00 eV, between −0.44 and +0.56 eV from the Fermi level, at the zone-boundary point k = (0.5, 0, 0.5). Bands are paired in order of energy, which understates a splitting where they cross. By BoltzTraP2, at 300 K and with one relaxation time for both spins, a current is polarised by up to 24%, one way along [3 0 2] and the other way along [3 0 −2]. Here k is in the reciprocal axes of the conventional cell."]}, "run_times": {"this_property": ["r²SCAN single point with band energies (6 atoms, 800 k-points, bands at 504 k-points, spin-polarised): 28 s on 16 vCPUs (AMD EPYC).", "BoltzTraP2, band interpolation and Boltzmann transport for one spin (6 atoms, 6 bands, 518 irreducible k-points): 3 s on 16 vCPUs (Intel Xeon).", "r²SCAN single point, 2 runs (spin-polarised): 23 s (6 atoms, 384 k-points) and 36 s (12 atoms, 192 k-points) on 4 vCPUs (AMD EPYC).", "r²SCAN single point, 3 runs (12 atoms, 192 k-points, spin-polarised): 13 to 25 s each on 16 vCPUs (AMD EPYC), summing to 60 s.", "Together these used 28 vCPU-minutes."]}}